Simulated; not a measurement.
{"formula": "CaNi5", "space_group": "Imma", "property": "Bader charges", "method": {"name": "r²SCAN, with Bader's analysis of the density", "program": "our DFT code", "known_error": "In our tests on over 100 crystals, our DFT code's and VASP's mean charges of an element differed by 0.01 e in the median, and by about 0.3 e at most, in perchlorates, where our DFT code's match a calculation with all the electrons."}, "notes": ["A Bader charge is not an oxidation state: in a salt it's usually smaller, and in an alloy it also counts how the atoms share the space.", "Our own script averages the atoms' charges, and gives any maximum of the density on a bond between two like atoms of a non-metal or metalloid to those atoms.", "Electrons between the atoms, as in an electride, count as an atom's unless the density has a maximum there.", "The remaining notes are on the crystal's structure and ground state.", "r²SCAN can give a metal moments that are too large, or that the real one lacks, and can choose the wrong order."], "structure": {"cell": {"a": 7.777, "b": 8.459, "c": 4.884}, "sites": [["Ca", "4e", 0, 0.25, 0.748], ["Ni", "4c", 0.25, 0.25, 0.25], ["Ni", "8f", 0.251, 0, 0], ["Ni", "8h", 0, 0.0833, 0.2469]], "relaxed_in": "r²SCAN", "starting_structure": "a calculated one from the Materials Project"}, "values": {"mean_charges_e": {"Ca": 1.36, "Ni": -0.27}, "mean_basin_volumes_Å3": {"Ca": 12.2, "Ni": 13.6}}, "ground_state": {"method": "r²SCAN", "program": "our DFT code", "energy_above_hull_meV_per_atom": 1, "magnetic_order": "ferromagnetic"}, "notes_on_the_results": {"notes": ["The remaining notes are on the crystal's structure and ground state.", "The crystal's structure is within 0.1 Å of space group P6/mmm."]}, "run_times": {"this_property": ["Our DFT code, r²SCAN single point with Bader charges (12 atoms, 576 k-points, spin-polarised): 61 s on 16 vCPUs (AMD EPYC)."]}}